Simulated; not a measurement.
{"formula": "Ca4LaO(BO3)3", "space_group": "Cm", "property": "relaxed structure and ground state", "method": {"name": "MS2", "program": "VASP 6.6.1", "in_general": "The crystal is relaxed with density functional theory in VASP, a plane-wave PAW code, using MS2, a meta-GGA functional, with spin. DFT starts from a learned potential's guess (PET-MAD or PET-OMat) where that lies near the starting structure, and from the starting structure too where the guess goes far. A few collinear magnetic orders are tried wherever a moment survives, and the relaxation keeps the starting symmetry unless such an order lowers it. All this is at 0 K, for perfectly ordered crystals, without zero-point energy, spin–orbit coupling, a Hubbard U or long-range dispersion forces. VASP gives the energies, forces and stresses, and our own optimiser moves the atoms and the cell, with the stress corrected for the finite cutoff. In our tests, runs on one structure settled in states up to 0.17 eV per atom apart, and volumes were up to 8% too small."}, "values": {"volume_Å3_per_atom": 12.88, "density_g_per_cm3": 3.52, "formation_energy_eV_per_atom": -3.043, "band_gap_eV": 4.68, "least_direct_gap_eV": 4.68, "magnetic_order": "none"}, "structure": {"cell": {"a": 8.143, "b": 16.025, "c": 3.627, "beta": 101.48}, "sites": [["Ca", "4b", 0, 0.1143, 0], ["Ca", "4b", 0.1273, 0.3187, 0.3384], ["La", "2a", 0.3528, 0, 0.6651], ["B", "2a", 0.7406, 0, 0.377], ["B", "4b", 0.312, 0.1957, 0.7577], ["O", "2a", 0.1752, 0, 0.0829], ["O", "2a", 0.5676, 0, 0.2828], ["O", "4b", 0.1589, 0.169, 0.5588], ["O", "4b", 0.3219, 0.2705, 0.9458], ["O", "4b", 0.3256, 0.4252, 0.4237], ["O", "4b", 0.4541, 0.148, 0.7629]], "relaxed_in": "MS2", "starting_structure": "a measured one from the Crystallography Open Database", "before_relaxation": {"space_group": "Cm", "cell": {"a": 8.183, "b": 16.11, "c": 3.623, "beta": 101.36}, "sites": [["Ca", "4b", 0, 0.1138, 0], ["Ca", "4b", 0.124, 0.32, 0.3307], ["La", "2a", 0.3505, 0, 0.6651], ["B", "2a", 0.7419, 0, 0.3761], ["B", "4b", 0.3127, 0.1954, 0.7531], ["O", "2a", 0.1752, 0, 0.0811], ["O", "2a", 0.5707, 0, 0.2791], ["O", "4b", 0.1591, 0.1699, 0.5582], ["O", "4b", 0.3238, 0.2703, 0.9421], ["O", "4b", 0.3274, 0.4256, 0.4252], ["O", "4b", 0.454, 0.1478, 0.7587]]}}, "measured": ["Measured at an unlisted temperature: a = 8.183 Å, b = 16.110 Å, c = 3.623 Å and β = 101.36° (Zhurnal Neorganicheskoi Khimii 48, 5, 2003; COD 1510887). The relaxed volume is 0.9% smaller. In the measured cell, the relaxed fractional coordinates put every atom within 0.04 Å of its measured place."], "notes_on_the_results": {"notes": ["Relaxed Ca₄LaO(BO₃)₃: space group Cm, 18 atoms in the primitive cell, 12.88 Å³ per atom, 3.52 g/cm³", "Neighbours: Ca1 has 6 O at 2.30 to 2.41 Å [CaO₆ octahedron, angles 80 to 100°]. Ca2 has 8 O (6 at 2.33 to 2.56 and 2 at 2.95 to 2.97 Å). La has 6 O at 2.29 to 2.55 Å [LaO₆ octahedron, uneven bonds, angles 74 to 105°; 2 more O at 3.12 Å]. B1 and B2 have 3 O at 1.37 to 1.38 Å. O1 has 2 La at 2.29 and 2.31 Å and 2 Ca at 2.30 Å. O2 has 1 B at 1.38 Å, 2 La at 2.44 and 2.55 Å and 2 Ca at 2.95 Å. O3 and O5 have 1 B at 1.38 Å and 3 Ca at 2.33 to 2.53 Å. O4 has 1 B at 1.37 Å and 4 Ca (3 at 2.33 to 2.56 and 1 at 2.97 Å). O6 has 1 B at 1.38 Å, 2 Ca at 2.34 and 2.35 Å and 1 La at 2.51 Å. The shortest Ca–B distance is 2.75 Å, Ca–Ca 3.58 Å, La–La 3.63 Å and Ca–La 3.80 Å.", "Formation energy: −3.043 eV per atom, from fcc Ca (space group Fm-3m), double hcp La (space group P6_3/mmc), α-rhombohedral B (space group R-3m) and O₂ molecules.", "Magnetism: no moments survive from a start with parallel spins.", "Band gap (MS2): 4.68 eV, direct, at Γ."]}, "run_times": {"this_calculation": ["VASP, MS2 single point (18 atoms, 20 k-points, spin-polarised, light settings): 8.1 min on 4 vCPUs (AMD EPYC).", "VASP, MS2 single point (18 atoms, 84 k-points): 3.4 min on 16 vCPUs (AMD EPYC).", "The learned potential PET-OMat, finite-difference Hessian to precondition DFT's relaxation (18 atoms): 15 s on 4 vCPUs (AMD EPYC).", "VASP, MS2 relaxation (18 atoms, 20 k-points, 3 steps): 2.0 min on 16 vCPUs (Intel Xeon).", "VASP, MS2 single point with band energies (18 atoms, 48 k-points, bands at 99 k-points): 9.6 min on 16 vCPUs (AMD EPYC).", "Together these used 4.6 vCPU-hours."]}}